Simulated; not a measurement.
{"formula": "BaCaCuGa", "space_group": "R3m", "property": "Bader charges", "method": {"name": "r²SCAN+rVV10, with Bader's analysis of the density", "program": "our DFT code", "known_error": "In our tests on over 100 crystals, our DFT code's and VASP's mean charges of an element differed by 0.01 e in the median, and by about 0.3 e at most, in perchlorates, where our DFT code's match a calculation with all the electrons."}, "notes": ["A Bader charge is not an oxidation state: in a salt it's usually smaller, and in an alloy it also counts how the atoms share the space.", "Our own script averages the atoms' charges, and gives any maximum of the density on a bond between two like atoms of a non-metal or metalloid to those atoms.", "Electrons between the atoms, as in an electride, count as an atom's unless the density has a maximum there."], "values": {"mean_charges_e": {"Ba": 0.91, "Ca": 1.04, "Cu": -0.86, "Ga": -1.09}, "mean_basin_volumes_Å3": {"Ba": 39.9, "Ca": 27.8, "Cu": 25.5, "Ga": 34.6}}, "structure": {"cell": {"a": 4.371, "c": 23.185}, "sites": [["Ba", "3a", 0, 0, 0], ["Ca", "3a", 0, 0, 0.1706], ["Cu", "3a", 0, 0, 0.7631], ["Ga", "3a", 0, 0, 0.4295]], "relaxed_in": "r²SCAN+rVV10", "starting_structure": "a calculated one from the Alexandria database"}, "ground_state": {"method": "r²SCAN+rVV10", "program": "our DFT code", "energy_above_hull_meV_per_atom": 61, "magnetic_order": "none"}, "run_times": {"this_property": ["Our DFT code, r²SCAN+rVV10 single point with Bader charges (4 atoms, 1,728 k-points): 45 s on 4 vCPUs (AMD EPYC)."]}}